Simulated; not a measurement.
{"material": "amorphous Al₀.₆Hf₀.₄O₁.₄₆N₀.₁₆ on 4H-SiC", "family": "amorphous insulators on GaN and silicon carbide", "design": {"channel": "4H-SiC", "host": "Al", "guest": "Hf", "share": 0.4, "nitrogen": 0.1}, "what": "one periodic stack of amorphous Al₀.₆Hf₀.₄O₁.₄₆N₀.₁₆ and 4H-SiC(0001), with two interfaces", "formula": "Al24Hf16C120H24N8O68Si120", "method": "Quenched from the melt with the learned potential PET-MAD, and partly relaxed in r²SCAN with the channel's inner planes held. The barriers use this stack's line-up, HSE06 edges for the channel, and dielectric-dependent PBE0 edges for the vibrating glass. The channel is two mirrored halves, whose backs are capped with hydrogen and face each other across a gap.", "check_against_measurements": {"summary": "Barriers for holes were compared with 18 photoemission values from three groups, mostly of simple oxides on GaN. A change of insulator within one group's values was 0.63 eV off, against 1.03 eV for predicting no change, but among the metal oxides alone it was hardly better than predicting no change. Barriers for electrons failed the same check (1.6 eV off, no better than no change), and oxynitrides, the interface's own dipole and the other properties are unchecked.", "properties": {"barrier for holes": {"bar": "missed, with an error in a change of 0.63 eV, where 0.5 was allowed and predicting no change gives 1.03", "least_change_taken_as_resolved": "0.65 eV"}}, "failed": {"barrier for electrons": "an error in a change of 1.63 eV, against a bar of 0.50 and 1.60 for predicting no change"}}, "known_limit": "Against 12 measured cases on GaN and SiC, ten of this method's conduction edges were within about 0.8 eV, as often high as low. MgO's was about 3 eV too low, and that of an oxide of Al and Ti 1.5 eV too high. So a change in the barrier for electrons between insulators was no better than predicting none.", "caveats": ["By our own rule, a cell is partly crystallised if its cations' strongest Bragg peak is over half a perfect crystal's. Glassy ones have 0.15 to 0.4 of it, and some lie between.", "The hybrid's gaps of these glasses can miss those of real films by about 2 eV either way. Silica's is 9.9 eV against a measured 8.9 (Afanas'ev and Stesmans, 2000), and MgO's barriers on GaN are 2.3 eV for holes and 0.1 for electrons, against a measured 1.2 and 2.8 (Supardan and colleagues, 2019)."], "against_photoemission": "This very pair wasn't compared. In the check's Al₂Hf₂O₇ on 4H-SiC, the insulator's conduction edge over the channel's valence edge is 0.24 eV below one group's measured value, and the barrier for holes is 1.01 eV above one group's measured value. Nitrogen moves the valence edge, and this design may miss by another amount.", "quench_ps": 13.8, "partly_crystallised": false, "strongest_bragg_peak_of_the_cations": 0.228, "barriers_ev": {"electrons": 1.265, "holes": 1.705}, "r2scan_gap_at_one_k_point_ev": 2.893, "largest_force_left_ev_angstrom": 0.066, "structure_from_learned_potential": {"lattice_angstrom": [[9.228, 5.328, 0.0], [-9.228, 5.328, 0.0], [0.0, 0.0, 43.969]], "sites_fractional": [["Si", 0.9993, 0.5018, 0.6264], ["Si", 0.1689, 0.8363, 0.622], ["Si", 0.0031, 0.0019, 0.6228], ["Si", 0.1695, 0.3429, 0.6248], ["Si", 0.3367, 0.6746, 0.6242], ["Si", 0.335, 0.1687, 0.624], ["Si", 0.502, 0.502, 0.6226], ["Si", 0.6641, 0.8316, 0.6203], ["Si", 0.5008, 0.0068, 0.6198], ["Si", 0.671, 0.334, 0.6255], ["Si", 0.831, 0.6666, 0.6245], ["Si", 0.8315, 0.1629, 0.6241], ["C", 0.166, 0.6665, 0.6102], ["C", 0.3318, 0.0035, 0.6074], ["C", 0.1693, 0.1731, 0.6103], ["C", 0.3362, 0.506, 0.6098], ["C", 0.499, 0.8374, 0.6077], ["C", 0.5025, 0.334, 0.6102], ["C", 0.6676, 0.6649, 0.6077], ["C", 0.8358, 0.0007, 0.6089], ["C", 0.6709, 0.1708, 0.6085], ["C", 0.8353, 0.5021, 0.6108], ["C", 0.9995, 0.8331, 0.6096], ["C", 0.9991, 0.3348, 0.611], ["Si", 0.1661, 0.666, 0.5665], ["Si", 0.3327, 0.0009, 0.5652], ["Si", 0.1673, 0.1683, 0.5665], ["Si", 0.3337, 0.5012, 0.5663], ["Si", 0.4991, 0.8334, 0.5653], ["Si", 0.5006, 0.3331, 0.5665], ["Si", 0.667, 0.6657, 0.5655], ["Si", 0.8341, 0.0006, 0.5659], ["Si", 0.668, 0.168, 0.5658], ["Si", 0.8338, 0.5003, 0.5669], ["Si", 0.9994, 0.8328, 0.5661], ["Si", 0.9996, 0.3338, 0.5669], ["C", 0.1667, 0.5, 0.5518], ["C", 0.3333, 0.8333, 0.5518], ["C", 0.1667, 1.0, 0.5518], ["C", 0.3333, 0.3333, 0.5518], ["C", 0.5, 0.6667, 0.5518], ["C", 0.5, 0.1667, 0.5518], ["C", 0.6667, 0.5, 0.5518], ["C", 0.8333, 0.8333, 0.5518], ["C", 0.6667, 1.0, 0.5518], ["C", 0.8333, 0.3333, 0.5518], ["C", 0.0, 0.6667, 0.5518], ["C", 0.0, 0.1667, 0.5518], ["Si", 0.1667, 0.5, 0.5087], ["Si", 0.3333, 0.8333, 0.5087], ["Si", 0.1667, 1.0, 0.5087], ["Si", 0.3333, 0.3333, 0.5087], ["Si", 0.5, 0.6667, 0.5087], ["Si", 0.5, 0.1667, 0.5087], ["Si", 0.6667, 0.5, 0.5087], ["Si", 0.8333, 0.8333, 0.5087], ["Si", 0.6667, 1.0, 0.5087], ["Si", 0.8333, 0.3333, 0.5087], ["Si", 0.0, 0.6667, 0.5087], ["Si", 0.0, 0.1667, 0.5087], ["C", 0.1667, 0.6667, 0.4944], ["C", 0.3333, 0.0, 0.4944], ["C", 0.1667, 0.1667, 0.4944], ["C", 0.3333, 0.5, 0.4944], ["C", 0.5, 0.8333, 0.4944], ["C", 0.5, 0.3333, 0.4944], ["C", 0.6667, 0.6667, 0.4944], ["C", 0.8333, 0.0, 0.4944], ["C", 0.6667, 0.1667, 0.4944], ["C", 0.8333, 0.5, 0.4944], ["C", 0.0, 0.8333, 0.4944], ["C", 0.0, 0.3333, 0.4944], ["Si", 0.1667, 0.6667, 0.4515], ["Si", 0.3333, 0.0, 0.4515], ["Si", 0.1667, 0.1667, 0.4515], ["Si", 0.3333, 0.5, 0.4515], ["Si", 0.5, 0.8333, 0.4515], ["Si", 0.5, 0.3333, 0.4515], ["Si", 0.6667, 0.6667, 0.4515], ["Si", 0.8333, 0.0, 0.4515], ["Si", 0.6667, 0.1667, 0.4515], ["Si", 0.8333, 0.5, 0.4515], ["Si", 0.0, 0.8333, 0.4515], ["Si", 0.0, 0.3333, 0.4515], ["C", 1.0, 0.5, 0.4373], ["C", 0.1667, 0.8333, 0.4373], ["C", 0.0, 0.0, 0.4373], ["C", 0.1667, 0.3333, 0.4373], ["C", 0.3333, 0.6667, 0.4373], ["C", 0.3333, 0.1667, 0.4373], ["C", 0.5, 0.5, 0.4373], ["C", 0.6667, 0.8333, 0.4373], ["C", 0.5, 1.0, 0.4373], ["C", 0.6667, 0.3333, 0.4373], ["C", 0.8333, 0.6667, 0.4373], ["C", 0.8333, 0.1667, 0.4373], ["Si", 1.0, 0.5, 0.3942], ["Si", 0.1667, 0.8333, 0.3942], ["Si", 0.0, 0.0, 0.3942], ["Si", 0.1667, 0.3333, 0.3942], ["Si", 0.3333, 0.6667, 0.3942], ["Si", 0.3333, 0.1667, 0.3942], ["Si", 0.5, 0.5, 0.3942], ["Si", 0.6667, 0.8333, 0.3942], ["Si", 0.5, 1.0, 0.3942], ["Si", 0.6667, 0.3333, 0.3942], ["Si", 0.8333, 0.6667, 0.3942], ["Si", 0.8333, 0.1667, 0.3942], ["C", 0.1667, 0.6667, 0.3799], ["C", 0.3333, 0.0, 0.3799], ["C", 0.1667, 0.1667, 0.3799], ["C", 0.3333, 0.5, 0.3799], ["C", 0.5, 0.8333, 0.3799], ["C", 0.5, 0.3333, 0.3799], ["C", 0.6667, 0.6667, 0.3799], ["C", 0.8333, 0.0, 0.3799], ["C", 0.6667, 0.1667, 0.3799], ["C", 0.8333, 0.5, 0.3799], ["C", 0.0, 0.8333, 0.3799], ["C", 0.0, 0.3333, 0.3799], ["H", 0.1667, 0.6667, 0.3555], ["H", 0.3333, 0.0, 0.3555], ["H", 0.1667, 0.1667, 0.3555], ["H", 0.3333, 0.5, 0.3555], ["H", 0.5, 0.8333, 0.3555], ["H", 0.5, 0.3333, 0.3555], ["H", 0.6667, 0.6667, 0.3555], ["H", 0.8333, 0.0, 0.3555], ["H", 0.6667, 0.1667, 0.3555], ["H", 0.8333, 0.5, 0.3555], ["H", 0.0, 0.8333, 0.3555], ["H", 0.0, 0.3333, 0.3555], ["Si", 0.9994, 0.5001, 0.0006], ["Si", 0.1644, 0.8314, 0.9989], ["Si", 0.9994, 0.0019, 0.9992], ["Si", 0.168, 0.3363, 0.0014], ["Si", 0.3281, 0.6644, 0.0011], ["Si", 0.3307, 0.1679, 0.9991], ["Si", 0.4968, 0.5031, 0.0022], ["Si", 0.6695, 0.8379, 0.0008], ["Si", 0.4966, 0.9943, 0.9973], ["Si", 0.6636, 0.3359, 0.9989], ["Si", 0.8302, 0.6666, 0.9994], ["Si", 0.8347, 0.1718, 0.0015], ["C", 0.1645, 0.6671, 0.0149], ["C", 0.3328, 0.0002, 0.0124], ["C", 0.1648, 0.1674, 0.0141], ["C", 0.3313, 0.5008, 0.0155], ["C", 0.4985, 0.8315, 0.0139], ["C", 0.4972, 0.3346, 0.0142], ["C", 0.6656, 0.6693, 0.0147], ["C", 0.8345, 0.0033, 0.0146], ["C", 0.663, 0.1662, 0.0123], ["C", 0.8325, 0.5005, 0.014], ["C", 0.9986, 0.8346, 0.0129], ["C", 0.0011, 0.3354, 0.0152], ["Si", 0.1662, 0.667, 0.0575], ["Si", 0.3335, 1.0, 0.0563], ["Si", 0.1662, 0.1665, 0.0572], ["Si", 0.333, 0.5001, 0.0581], ["Si", 0.4997, 0.8332, 0.0571], ["Si", 0.4995, 0.3333, 0.0572], ["Si", 0.6666, 0.6672, 0.0576], ["Si", 0.8338, 0.0005, 0.0575], ["Si", 0.6654, 0.1664, 0.0565], ["Si", 0.8332, 0.5001, 0.057], ["Si", 0.9999, 0.8335, 0.0567], ["Si", 0.0002, 0.3337, 0.0579], ["C", 0.1667, 0.5, 0.0715], ["C", 0.3333, 0.8333, 0.0715], ["C", 0.1667, 1.0, 0.0715], ["C", 0.3333, 0.3333, 0.0715], ["C", 0.5, 0.6667, 0.0715], ["C", 0.5, 0.1667, 0.0715], ["C", 0.6667, 0.5, 0.0715], ["C", 0.8333, 0.8333, 0.0715], ["C", 0.6667, 1.0, 0.0715], ["C", 0.8333, 0.3333, 0.0715], ["C", 0.0, 0.6667, 0.0715], ["C", 0.0, 0.1667, 0.0715], ["Si", 0.1667, 0.5, 0.1145], ["Si", 0.3333, 0.8333, 0.1145], ["Si", 0.1667, 1.0, 0.1145], ["Si", 0.3333, 0.3333, 0.1145], ["Si", 0.5, 0.6667, 0.1145], ["Si", 0.5, 0.1667, 0.1145], ["Si", 0.6667, 0.5, 0.1145], ["Si", 0.8333, 0.8333, 0.1145], ["Si", 0.6667, 1.0, 0.1145], ["Si", 0.8333, 0.3333, 0.1145], ["Si", 0.0, 0.6667, 0.1145], ["Si", 0.0, 0.1667, 0.1145], ["C", 0.1667, 0.6667, 0.1289], ["C", 0.3333, 0.0, 0.1289], ["C", 0.1667, 0.1667, 0.1289], ["C", 0.3333, 0.5, 0.1289], ["C", 0.5, 0.8333, 0.1289], ["C", 0.5, 0.3333, 0.1289], ["C", 0.6667, 0.6667, 0.1289], ["C", 0.8333, 0.0, 0.1289], ["C", 0.6667, 0.1667, 0.1289], ["C", 0.8333, 0.5, 0.1289], ["C", 0.0, 0.8333, 0.1289], ["C", 0.0, 0.3333, 0.1289], ["Si", 0.1667, 0.6667, 0.1718], ["Si", 0.3333, 0.0, 0.1718], ["Si", 0.1667, 0.1667, 0.1718], ["Si", 0.3333, 0.5, 0.1718], ["Si", 0.5, 0.8333, 0.1718], ["Si", 0.5, 0.3333, 0.1718], ["Si", 0.6667, 0.6667, 0.1718], ["Si", 0.8333, 0.0, 0.1718], ["Si", 0.6667, 0.1667, 0.1718], ["Si", 0.8333, 0.5, 0.1718], ["Si", 0.0, 0.8333, 0.1718], ["Si", 0.0, 0.3333, 0.1718], ["C", 1.0, 0.5, 0.186], ["C", 0.1667, 0.8333, 0.186], ["C", 0.0, 0.0, 0.186], ["C", 0.1667, 0.3333, 0.186], ["C", 0.3333, 0.6667, 0.186], ["C", 0.3333, 0.1667, 0.186], ["C", 0.5, 0.5, 0.186], ["C", 0.6667, 0.8333, 0.186], ["C", 0.5, 1.0, 0.186], ["C", 0.6667, 0.3333, 0.186], ["C", 0.8333, 0.6667, 0.186], ["C", 0.8333, 0.1667, 0.186], ["Si", 1.0, 0.5, 0.2291], ["Si", 0.1667, 0.8333, 0.2291], ["Si", 0.0, 0.0, 0.2291], ["Si", 0.1667, 0.3333, 0.2291], ["Si", 0.3333, 0.6667, 0.2291], ["Si", 0.3333, 0.1667, 0.2291], ["Si", 0.5, 0.5, 0.2291], ["Si", 0.6667, 0.8333, 0.2291], ["Si", 0.5, 1.0, 0.2291], ["Si", 0.6667, 0.3333, 0.2291], ["Si", 0.8333, 0.6667, 0.2291], ["Si", 0.8333, 0.1667, 0.2291], ["C", 0.1667, 0.6667, 0.2434], ["C", 0.3333, 0.0, 0.2434], ["C", 0.1667, 0.1667, 0.2434], ["C", 0.3333, 0.5, 0.2434], ["C", 0.5, 0.8333, 0.2434], ["C", 0.5, 0.3333, 0.2434], ["C", 0.6667, 0.6667, 0.2434], ["C", 0.8333, 0.0, 0.2434], ["C", 0.6667, 0.1667, 0.2434], ["C", 0.8333, 0.5, 0.2434], ["C", 0.0, 0.8333, 0.2434], ["C", 0.0, 0.3333, 0.2434], ["H", 0.1667, 0.6667, 0.2677], ["H", 0.3333, 0.0, 0.2677], ["H", 0.1667, 0.1667, 0.2677], ["H", 0.3333, 0.5, 0.2677], ["H", 0.5, 0.8333, 0.2677], ["H", 0.5, 0.3333, 0.2677], ["H", 0.6667, 0.6667, 0.2677], ["H", 0.8333, 0.0, 0.2677], ["H", 0.6667, 0.1667, 0.2677], ["H", 0.8333, 0.5, 0.2677], ["H", 0.0, 0.8333, 0.2677], ["H", 0.0, 0.3333, 0.2677], ["Hf", 0.3412, 0.5921, 0.7551], ["O", 0.525, 0.1872, 0.7171], ["O", 0.5539, 0.8851, 0.8577], ["O", 0.3388, 0.6892, 0.6621], ["Al", 0.9988, 0.4849, 0.7911], ["Al", 0.3707, 0.0448, 0.7434], ["N", 0.2309, 0.8868, 0.7674], ["O", 0.4928, 0.9649, 0.9607], ["Hf", 0.8861, 0.1906, 0.8121], ["O", 0.3322, 0.1629, 0.6621], ["O", 0.994, 0.0128, 0.9613], ["O", 0.5294, 0.0807, 0.7709], ["O", 0.5222, 0.9196, 0.7006], ["O", 0.5319, 0.6583, 0.7057], ["Al", 0.0906, 0.7116, 0.7546], ["O", 0.6226, 0.5048, 0.9092], ["O", 0.9735, 0.64, 0.7237], ["O", 0.6961, 0.5079, 0.7146], ["O", 0.0225, 0.002, 0.6603], ["Al", 0.0152, 0.3351, 0.9424], ["O", 0.0099, 0.4869, 0.9633], ["O", 0.2859, 0.8026, 0.8956], ["N", 0.2211, 0.5034, 0.7165], ["N", 0.0633, 0.4041, 0.8203], ["Hf", 0.4577, 0.4512, 0.875], ["O", 0.477, 0.0858, 0.8729], ["O", 0.9801, 0.1415, 0.7677], ["Al", 0.6892, 0.7061, 0.6807], ["O", 0.8235, 0.804, 0.7544], ["Al", 0.4042, 0.7278, 0.8786], ["Hf", 0.9418, 0.7373, 0.8292], ["O", 0.0068, 0.9385, 0.8045], ["O", 0.3469, 0.3928, 0.8334], ["O", 0.526, 0.5442, 0.7647], ["O", 0.1732, 0.8876, 0.8417], ["O", 0.0005, 0.1771, 0.9207], ["Al", 0.8828, 0.9492, 0.7787], ["O", 0.0981, 0.4645, 0.9123], ["O", 0.4508, 0.6967, 0.9171], ["O", 0.2161, 0.0508, 0.8986], ["O", 0.4927, 0.0181, 0.6566], ["O", 0.6536, 0.3535, 0.9624], ["Hf", 0.0042, 0.4066, 0.8673], ["Al", 0.352, 0.5221, 0.9407], ["Al", 0.6642, 0.2503, 0.7862], ["O", 0.1555, 0.5943, 0.7689], ["O", 0.516, 0.8036, 0.7532], ["Al", 0.6151, 0.9768, 0.7681], ["O", 0.3132, 0.1701, 0.9624], ["O", 0.0025, 0.213, 0.7103], ["O", 0.9946, 0.4993, 0.6651], ["O", 0.6983, 0.9949, 0.9154], ["O", 0.3524, 0.3555, 0.7082], ["O", 0.2556, 0.3915, 0.7749], ["Al", 0.5485, 0.8634, 0.9389], ["O", 0.9424, 0.6244, 0.7862], ["Hf", 0.6603, 0.139, 0.69], ["Hf", 0.7358, 0.5983, 0.7607], ["Al", 0.6157, 0.8447, 0.7177], ["O", 0.6293, 0.3914, 0.7843], ["Hf", 0.1359, 0.6687, 0.9301], ["O", 0.939, 0.5486, 0.8477], ["O", 0.6882, 0.8655, 0.9629], ["O", 0.8678, 0.3416, 0.7104], ["O", 0.7255, 0.0618, 0.734], ["O", 0.4054, 0.6529, 0.8062], ["O", 0.8028, 0.6541, 0.9631], ["O", 0.3214, 0.3788, 0.9126], ["O", 0.8192, 0.1446, 0.6616], ["Al", 0.6508, 0.5044, 0.9478], ["Al", 0.9522, 0.0349, 0.6944], ["O", 0.6487, 0.8087, 0.6559], ["Hf", 0.7949, 0.5268, 0.8835], ["Al", 0.2819, 0.9545, 0.877], ["Al", 0.5395, 0.2182, 0.8447], ["O", 0.958, 0.6257, 0.9118], ["O", 0.2945, 0.9469, 0.7074], ["Al", 0.3589, 0.8624, 0.6798], ["O", 0.8576, 0.1853, 0.9638], ["N", 0.8915, 0.1789, 0.8579], ["Al", 0.2612, 0.4999, 0.8258], ["O", 0.4013, 0.1789, 0.8193], ["O", 0.8415, 0.72, 0.8661], ["Hf", 0.6939, 0.096, 0.8762], ["N", 0.7317, 0.9655, 0.7984], ["O", 0.4936, 0.5119, 0.9637], ["N", 0.8513, 0.308, 0.7757], ["N", 0.6743, 0.3271, 0.6648], ["Hf", 0.5223, 0.341, 0.6922], ["O", 0.3165, 0.6459, 0.9636], ["O", 0.7927, 0.3248, 0.8873], ["Hf", 0.1899, 0.2447, 0.738], ["Al", 0.8492, 0.0344, 0.942], ["Hf", 0.2216, 0.0068, 0.7997], ["Al", 0.888, 0.2279, 0.7414], ["Hf", 0.4214, 0.3552, 0.7912], ["O", 0.815, 0.66, 0.6625], ["Al", 0.1928, 0.0007, 0.683], ["O", 0.1882, 0.8526, 0.6594], ["O", 0.5313, 0.6488, 0.8635], ["O", 0.7879, 0.8803, 0.7025], ["Hf", 0.1861, 0.1634, 0.9289], ["O", 0.2532, 0.5649, 0.8628], ["O", 0.6797, 0.2033, 0.8255], ["Al", 0.8605, 0.5088, 0.6962], ["O", 0.1791, 0.3775, 0.662], ["O", 0.7375, 0.6908, 0.81], ["N", 0.308, 0.1746, 0.7635], ["O", 0.1096, 0.0495, 0.7129], ["Al", 0.0571, 0.3964, 0.6911], ["O", 0.5949, 0.3945, 0.8567], ["O", 0.1571, 0.809, 0.9622], ["Al", 0.3586, 0.5199, 0.6875], ["O", 0.1792, 0.3545, 0.9629], ["O", 0.5002, 0.5026, 0.6608], ["Hf", 0.6042, 0.7672, 0.8236]]}, "structure_after_r2scan": {"lattice_angstrom": [[9.228, 5.328, 0.0], [-9.228, 5.328, 0.0], [0.0, 0.0, 43.969]], "sites_fractional": [["Si", 0.9989, 0.4998, 0.6257], ["Si", 0.1682, 0.8343, 0.6218], ["Si", 0.0015, 0.9994, 0.6233], ["Si", 0.168, 0.3404, 0.6244], ["Si", 0.3357, 0.6728, 0.6241], ["Si", 0.3335, 0.166, 0.6237], ["Si", 0.5009, 0.5, 0.6225], ["Si", 0.6643, 0.8269, 0.622], ["Si", 0.5009, 0.0052, 0.6199], ["Si", 0.6707, 0.3329, 0.6256], ["Si", 0.8318, 0.6641, 0.6242], ["Si", 0.8299, 0.1605, 0.6236], ["C", 0.1655, 0.6651, 0.6099], ["C", 0.3315, 0.0013, 0.6073], ["C", 0.1677, 0.1705, 0.6104], ["C", 0.3354, 0.5041, 0.6097], ["C", 0.5007, 0.8359, 0.6084], ["C", 0.5014, 0.3321, 0.6102], ["C", 0.6675, 0.6624, 0.6078], ["C", 0.834, 0.9972, 0.6093], ["C", 0.6697, 0.1692, 0.6083], ["C", 0.8351, 0.5001, 0.6102], ["C", 0.9993, 0.8319, 0.6096], ["C", 0.9981, 0.3326, 0.6107], ["Si", 0.166, 0.6658, 0.5664], ["Si", 0.3327, 0.0005, 0.5653], ["Si", 0.1669, 0.1677, 0.5666], ["Si", 0.3337, 0.501, 0.5663], ["Si", 0.4998, 0.8333, 0.5658], ["Si", 0.5005, 0.3328, 0.5666], ["Si", 0.667, 0.6654, 0.5656], ["Si", 0.8336, 0.9996, 0.5662], ["Si", 0.6677, 0.1678, 0.5658], ["Si", 0.8336, 0.4998, 0.5668], ["Si", 0.9993, 0.8326, 0.5662], ["Si", 0.9994, 0.3333, 0.5668], ["C", 0.1667, 0.5, 0.5518], ["C", 0.3333, 0.8333, 0.5518], ["C", 0.1667, 1.0, 0.5518], ["C", 0.3333, 0.3333, 0.5518], ["C", 0.5, 0.6667, 0.5518], ["C", 0.5, 0.1667, 0.5518], ["C", 0.6667, 0.5, 0.5518], ["C", 0.8333, 0.8333, 0.5518], ["C", 0.6667, 1.0, 0.5518], ["C", 0.8333, 0.3333, 0.5518], ["C", 0.0, 0.6667, 0.5518], ["C", 0.0, 0.1667, 0.5518], ["Si", 0.1667, 0.5, 0.5087], ["Si", 0.3333, 0.8333, 0.5087], ["Si", 0.1667, 1.0, 0.5087], ["Si", 0.3333, 0.3333, 0.5087], ["Si", 0.5, 0.6667, 0.5087], ["Si", 0.5, 0.1667, 0.5087], ["Si", 0.6667, 0.5, 0.5087], ["Si", 0.8333, 0.8333, 0.5087], ["Si", 0.6667, 1.0, 0.5087], ["Si", 0.8333, 0.3333, 0.5087], ["Si", 0.0, 0.6667, 0.5087], ["Si", 0.0, 0.1667, 0.5087], ["C", 0.1667, 0.6667, 0.4944], ["C", 0.3333, 0.0, 0.4944], ["C", 0.1667, 0.1667, 0.4944], ["C", 0.3333, 0.5, 0.4944], ["C", 0.5, 0.8333, 0.4944], ["C", 0.5, 0.3333, 0.4944], ["C", 0.6667, 0.6667, 0.4944], ["C", 0.8333, 0.0, 0.4944], ["C", 0.6667, 0.1667, 0.4944], ["C", 0.8333, 0.5, 0.4944], ["C", 0.0, 0.8333, 0.4944], ["C", 0.0, 0.3333, 0.4944], ["Si", 0.1667, 0.6667, 0.4515], ["Si", 0.3333, 0.0, 0.4515], ["Si", 0.1667, 0.1667, 0.4515], ["Si", 0.3333, 0.5, 0.4515], ["Si", 0.5, 0.8333, 0.4515], ["Si", 0.5, 0.3333, 0.4515], ["Si", 0.6667, 0.6667, 0.4515], ["Si", 0.8333, 0.0, 0.4515], ["Si", 0.6667, 0.1667, 0.4515], ["Si", 0.8333, 0.5, 0.4515], ["Si", 0.0, 0.8333, 0.4515], ["Si", 0.0, 0.3333, 0.4515], ["C", 1.0, 0.5, 0.4373], ["C", 0.1667, 0.8333, 0.4373], ["C", 0.0, 0.0, 0.4373], ["C", 0.1667, 0.3333, 0.4373], ["C", 0.3333, 0.6667, 0.4373], ["C", 0.3333, 0.1667, 0.4373], ["C", 0.5, 0.5, 0.4373], ["C", 0.6667, 0.8333, 0.4373], ["C", 0.5, 1.0, 0.4373], ["C", 0.6667, 0.3333, 0.4373], ["C", 0.8333, 0.6667, 0.4373], ["C", 0.8333, 0.1667, 0.4373], ["Si", 1.0, 0.5, 0.3942], ["Si", 0.1667, 0.8333, 0.3942], ["Si", 0.0, 0.0, 0.3942], ["Si", 0.1667, 0.3333, 0.3942], ["Si", 0.3333, 0.6667, 0.3942], ["Si", 0.3333, 0.1667, 0.3942], ["Si", 0.5, 0.5, 0.3942], ["Si", 0.6667, 0.8333, 0.3942], ["Si", 0.5, 1.0, 0.3942], ["Si", 0.6667, 0.3333, 0.3942], ["Si", 0.8333, 0.6667, 0.3942], ["Si", 0.8333, 0.1667, 0.3942], ["C", 0.1667, 0.6667, 0.3799], ["C", 0.3333, 0.0, 0.3799], ["C", 0.1667, 0.1667, 0.3799], ["C", 0.3333, 0.5, 0.3799], ["C", 0.5, 0.8333, 0.3799], ["C", 0.5, 0.3333, 0.3799], ["C", 0.6667, 0.6667, 0.3799], ["C", 0.8333, 0.0, 0.3799], ["C", 0.6667, 0.1667, 0.3799], ["C", 0.8333, 0.5, 0.3799], ["C", 0.0, 0.8333, 0.3799], ["C", 0.0, 0.3333, 0.3799], ["H", 0.1667, 0.6667, 0.3555], ["H", 0.3333, 0.0, 0.3555], ["H", 0.1667, 0.1667, 0.3555], ["H", 0.3333, 0.5, 0.3555], ["H", 0.5, 0.8333, 0.3555], ["H", 0.5, 0.3333, 0.3555], ["H", 0.6667, 0.6667, 0.3555], ["H", 0.8333, 0.0, 0.3555], ["H", 0.6667, 0.1667, 0.3555], ["H", 0.8333, 0.5, 0.3555], ["H", 0.0, 0.8333, 0.3555], ["H", 0.0, 0.3333, 0.3555], ["Si", 0.9998, 0.4982, 0.0004], ["Si", 0.1648, 0.8297, 0.9987], ["Si", 0.9999, 0.0003, 0.9992], ["Si", 0.1686, 0.3346, 0.0013], ["Si", 0.3286, 0.6629, 0.0009], ["Si", 0.3311, 0.1663, 0.999], ["Si", 0.4972, 0.5017, 0.0018], ["Si", 0.67, 0.8363, 0.0008], ["Si", 0.4973, 0.9929, 0.9971], ["Si", 0.664, 0.3348, 0.9987], ["Si", 0.8303, 0.6651, 0.9993], ["Si", 0.8353, 0.1703, 0.0013], ["C", 0.165, 0.6656, 0.0147], ["C", 0.3333, 0.9989, 0.0122], ["C", 0.1653, 0.166, 0.0141], ["C", 0.332, 0.4996, 0.0154], ["C", 0.4988, 0.8301, 0.0138], ["C", 0.4974, 0.3333, 0.0141], ["C", 0.6658, 0.668, 0.0147], ["C", 0.835, 0.0022, 0.0146], ["C", 0.6637, 0.1653, 0.0121], ["C", 0.8333, 0.4993, 0.0139], ["C", 0.999, 0.8331, 0.0128], ["C", 0.0015, 0.3338, 0.0152], ["Si", 0.1662, 0.6666, 0.0573], ["Si", 0.3336, 0.9997, 0.0562], ["Si", 0.1662, 0.1663, 0.0571], ["Si", 0.3331, 0.4999, 0.0579], ["Si", 0.4996, 0.8327, 0.057], ["Si", 0.4994, 0.333, 0.057], ["Si", 0.6665, 0.667, 0.0574], ["Si", 0.8339, 0.0004, 0.0574], ["Si", 0.6655, 0.1662, 0.0563], ["Si", 0.8335, 0.4999, 0.0568], ["Si", 0.9998, 0.8332, 0.0565], ["Si", 0.0003, 0.3334, 0.0577], ["C", 0.1667, 0.5, 0.0715], ["C", 0.3333, 0.8333, 0.0715], ["C", 0.1667, 1.0, 0.0715], ["C", 0.3333, 0.3333, 0.0715], ["C", 0.5, 0.6667, 0.0715], ["C", 0.5, 0.1667, 0.0715], ["C", 0.6667, 0.5, 0.0715], ["C", 0.8333, 0.8333, 0.0715], ["C", 0.6667, 1.0, 0.0715], ["C", 0.8333, 0.3333, 0.0715], ["C", 0.0, 0.6667, 0.0715], ["C", 0.0, 0.1667, 0.0715], ["Si", 0.1667, 0.5, 0.1145], ["Si", 0.3333, 0.8333, 0.1145], ["Si", 0.1667, 1.0, 0.1145], ["Si", 0.3333, 0.3333, 0.1145], ["Si", 0.5, 0.6667, 0.1145], ["Si", 0.5, 0.1667, 0.1145], ["Si", 0.6667, 0.5, 0.1145], ["Si", 0.8333, 0.8333, 0.1145], ["Si", 0.6667, 1.0, 0.1145], ["Si", 0.8333, 0.3333, 0.1145], ["Si", 0.0, 0.6667, 0.1145], ["Si", 0.0, 0.1667, 0.1145], ["C", 0.1667, 0.6667, 0.1289], ["C", 0.3333, 0.0, 0.1289], ["C", 0.1667, 0.1667, 0.1289], ["C", 0.3333, 0.5, 0.1289], ["C", 0.5, 0.8333, 0.1289], ["C", 0.5, 0.3333, 0.1289], ["C", 0.6667, 0.6667, 0.1289], ["C", 0.8333, 0.0, 0.1289], ["C", 0.6667, 0.1667, 0.1289], ["C", 0.8333, 0.5, 0.1289], ["C", 0.0, 0.8333, 0.1289], ["C", 0.0, 0.3333, 0.1289], ["Si", 0.1667, 0.6667, 0.1718], ["Si", 0.3333, 0.0, 0.1718], ["Si", 0.1667, 0.1667, 0.1718], ["Si", 0.3333, 0.5, 0.1718], ["Si", 0.5, 0.8333, 0.1718], ["Si", 0.5, 0.3333, 0.1718], ["Si", 0.6667, 0.6667, 0.1718], ["Si", 0.8333, 0.0, 0.1718], ["Si", 0.6667, 0.1667, 0.1718], ["Si", 0.8333, 0.5, 0.1718], ["Si", 0.0, 0.8333, 0.1718], ["Si", 0.0, 0.3333, 0.1718], ["C", 1.0, 0.5, 0.186], ["C", 0.1667, 0.8333, 0.186], ["C", 0.0, 0.0, 0.186], ["C", 0.1667, 0.3333, 0.186], ["C", 0.3333, 0.6667, 0.186], ["C", 0.3333, 0.1667, 0.186], ["C", 0.5, 0.5, 0.186], ["C", 0.6667, 0.8333, 0.186], ["C", 0.5, 1.0, 0.186], ["C", 0.6667, 0.3333, 0.186], ["C", 0.8333, 0.6667, 0.186], ["C", 0.8333, 0.1667, 0.186], ["Si", 1.0, 0.5, 0.2291], ["Si", 0.1667, 0.8333, 0.2291], ["Si", 0.0, 0.0, 0.2291], ["Si", 0.1667, 0.3333, 0.2291], ["Si", 0.3333, 0.6667, 0.2291], ["Si", 0.3333, 0.1667, 0.2291], ["Si", 0.5, 0.5, 0.2291], ["Si", 0.6667, 0.8333, 0.2291], ["Si", 0.5, 1.0, 0.2291], ["Si", 0.6667, 0.3333, 0.2291], ["Si", 0.8333, 0.6667, 0.2291], ["Si", 0.8333, 0.1667, 0.2291], ["C", 0.1667, 0.6667, 0.2434], ["C", 0.3333, 0.0, 0.2434], ["C", 0.1667, 0.1667, 0.2434], ["C", 0.3333, 0.5, 0.2434], ["C", 0.5, 0.8333, 0.2434], ["C", 0.5, 0.3333, 0.2434], ["C", 0.6667, 0.6667, 0.2434], ["C", 0.8333, 0.0, 0.2434], ["C", 0.6667, 0.1667, 0.2434], ["C", 0.8333, 0.5, 0.2434], ["C", 0.0, 0.8333, 0.2434], ["C", 0.0, 0.3333, 0.2434], ["H", 0.1667, 0.6667, 0.2677], ["H", 0.3333, 0.0, 0.2677], ["H", 0.1667, 0.1667, 0.2677], ["H", 0.3333, 0.5, 0.2677], ["H", 0.5, 0.8333, 0.2677], ["H", 0.5, 0.3333, 0.2677], ["H", 0.6667, 0.6667, 0.2677], ["H", 0.8333, 0.0, 0.2677], ["H", 0.6667, 0.1667, 0.2677], ["H", 0.8333, 0.5, 0.2677], ["H", 0.0, 0.8333, 0.2677], ["H", 0.0, 0.3333, 0.2677], ["Hf", 0.3479, 0.5865, 0.7533], ["O", 0.5269, 0.1868, 0.717], ["O", 0.5608, 0.8805, 0.8576], ["O", 0.3366, 0.6882, 0.6618], ["Al", 0.0072, 0.4786, 0.7903], ["Al", 0.3734, 0.0399, 0.7433], ["N", 0.2294, 0.8811, 0.7668], ["O", 0.4946, 0.9623, 0.9605], ["Hf", 0.8902, 0.1848, 0.8119], ["O", 0.3307, 0.1591, 0.6619], ["O", 0.9955, 0.0114, 0.9612], ["O", 0.5346, 0.0755, 0.7704], ["O", 0.5231, 0.9169, 0.6997], ["O", 0.5161, 0.6484, 0.7061], ["Al", 0.0882, 0.7035, 0.7545], ["O", 0.628, 0.5015, 0.9089], ["O", 0.9488, 0.619, 0.726], ["O", 0.6863, 0.5208, 0.7102], ["O", 0.0195, 0.997, 0.6608], ["Al", 0.018, 0.3332, 0.9423], ["O", 0.0118, 0.484, 0.9632], ["O", 0.2931, 0.8002, 0.8954], ["N", 0.2139, 0.4951, 0.7161], ["N", 0.0708, 0.3991, 0.8198], ["Hf", 0.4637, 0.4452, 0.8749], ["O", 0.4844, 0.0828, 0.8721], ["O", 0.9851, 0.1338, 0.767], ["Al", 0.6812, 0.6799, 0.6831], ["O", 0.8437, 0.7998, 0.7553], ["Al", 0.4112, 0.7235, 0.8784], ["Hf", 0.9499, 0.7329, 0.8293], ["O", 0.0156, 0.938, 0.8058], ["O", 0.3546, 0.3879, 0.8329], ["O", 0.5361, 0.5414, 0.7634], ["O", 0.1827, 0.8847, 0.8418], ["O", 0.0022, 0.1751, 0.9202], ["Al", 0.89, 0.9423, 0.7795], ["O", 0.1104, 0.4649, 0.9129], ["O", 0.4551, 0.6931, 0.9171], ["O", 0.2229, 0.048, 0.8985], ["O", 0.4919, 0.0189, 0.6566], ["O", 0.6543, 0.3521, 0.9623], ["Hf", 0.0144, 0.4037, 0.867], ["Al", 0.3504, 0.5171, 0.9401], ["Al", 0.6702, 0.2459, 0.7855], ["O", 0.1617, 0.5916, 0.7679], ["O", 0.5184, 0.8002, 0.7524], ["Al", 0.6203, 0.9714, 0.7678], ["O", 0.3144, 0.1679, 0.9623], ["O", 0.9995, 0.202, 0.7096], ["O", 0.9926, 0.4963, 0.6644], ["O", 0.7012, 0.9917, 0.9154], ["O", 0.3445, 0.3459, 0.7073], ["O", 0.2641, 0.3873, 0.7738], ["Al", 0.5506, 0.8607, 0.9388], ["O", 0.9486, 0.617, 0.787], ["Hf", 0.6624, 0.1369, 0.6902], ["Hf", 0.7493, 0.5936, 0.7586], ["Al", 0.6114, 0.8369, 0.7164], ["O", 0.6384, 0.3884, 0.7822], ["Hf", 0.1435, 0.6679, 0.9305], ["O", 0.9476, 0.5438, 0.8487], ["O", 0.6894, 0.8634, 0.963], ["O", 0.8643, 0.3337, 0.7093], ["O", 0.7269, 0.0566, 0.7332], ["O", 0.4131, 0.6464, 0.8055], ["O", 0.8027, 0.6522, 0.9631], ["O", 0.3244, 0.3738, 0.9121], ["O", 0.8147, 0.1422, 0.6608], ["Al", 0.6514, 0.5029, 0.9477], ["Al", 0.948, 0.0188, 0.6959], ["O", 0.6515, 0.7935, 0.6572], ["Hf", 0.8027, 0.5223, 0.884], ["Al", 0.2901, 0.9523, 0.8769], ["Al", 0.5472, 0.215, 0.8439], ["O", 0.9635, 0.6209, 0.9127], ["O", 0.2962, 0.9437, 0.7072], ["Al", 0.3594, 0.8605, 0.6793], ["O", 0.8602, 0.183, 0.9636], ["N", 0.8976, 0.1749, 0.8574], ["Al", 0.2694, 0.4952, 0.8253], ["O", 0.4129, 0.177, 0.8177], ["O", 0.8495, 0.7142, 0.8663], ["Hf", 0.7004, 0.0932, 0.8762], ["N", 0.7376, 0.9597, 0.7978], ["O", 0.4936, 0.5099, 0.9633], ["N", 0.8574, 0.3023, 0.7749], ["N", 0.6767, 0.3298, 0.665], ["Hf", 0.513, 0.3316, 0.6914], ["O", 0.3163, 0.6427, 0.9633], ["O", 0.8022, 0.3208, 0.8878], ["Hf", 0.1878, 0.2347, 0.7388], ["Al", 0.8515, 0.0326, 0.9419], ["Hf", 0.2287, 0.0021, 0.7998], ["Al", 0.8893, 0.2217, 0.7405], ["Hf", 0.4311, 0.354, 0.7899], ["O", 0.8189, 0.6512, 0.6623], ["Al", 0.192, 0.9956, 0.683], ["O", 0.1875, 0.8498, 0.6592], ["O", 0.5365, 0.6421, 0.8633], ["O", 0.7831, 0.8625, 0.7041], ["Hf", 0.1879, 0.1588, 0.9286], ["O", 0.2601, 0.5615, 0.8622], ["O", 0.6882, 0.2002, 0.8249], ["Al", 0.8507, 0.5051, 0.6923], ["O", 0.1768, 0.3753, 0.6615], ["O", 0.7462, 0.6888, 0.8104], ["N", 0.3145, 0.1707, 0.7625], ["O", 0.1077, 0.0376, 0.7135], ["Al", 0.0513, 0.3889, 0.6908], ["O", 0.6023, 0.3898, 0.8566], ["O", 0.1588, 0.8074, 0.9621], ["Al", 0.3492, 0.5097, 0.6869], ["O", 0.1804, 0.3511, 0.9628], ["O", 0.4972, 0.4975, 0.6608], ["Hf", 0.6105, 0.7605, 0.8235]]}, "definitions": "The barrier for holes is the channel's valence edge less the insulator's, and that for electrons is the insulator's conduction edge less the channel's. By our own rule, the glass's valence edge passes over one filled level for every 20 anions, which in oxides usually puts it 0.2 to 0.7 eV under the highest, and with nitrogen can put it further. Its conduction edge passes over up to as many empty levels that are spread over fewer than ten atoms.", "run_times": ["r²SCAN and HSE06 on the channel's crystal (8 atoms): 8 s on 16 vCPUs (Intel Xeon).", "melt, quench and vibrations of the glass with PET-MAD, 6 runs (118 atoms): 2,426 to 2,753 s each on 4 vCPUs (AMD EPYC).", "r²SCAN relaxation of the glass in the DFT code, 6 runs (118 atoms): 127 to 663 s each on 16 vCPUs (AMD EPYC, Intel Xeon).", "levels of the glass in the DFT code, once with HSE06 and twice with dielectric-dependent PBE0, 6 runs (118 atoms): 351 to 636 s each on 16 vCPUs (AMD EPYC, Intel Xeon).", "melt and quench of the insulator on the channel with PET-MAD, 10 runs (284 atoms): 878 to 2,027 s each on 16 vCPUs (AMD EPYC, Intel Xeon).", "r²SCAN relaxation of the stack in the DFT code, 10 runs (380 atoms): 196 to 618 s each on 16 vCPUs (AMD EPYC, Intel Xeon)."]}